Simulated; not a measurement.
{"formula": "NaYb2F7", "space_group": "Cmm2", "property": "electric field gradients and quadrupole couplings", "method": {"name": "r²SCAN", "program": "dft", "known_error": "In our tests on 74 crystals, none a known magnet or with a U, 83 quadrupole couplings lay typically 10% from the measured ones, but small ones can be far off, and in four salts with nearly degenerate d orbitals Fe's Mössbauer splittings were mostly 1.6 to 3 times too large."}, "notes": ["The gradients are for atoms at rest. Vzz is the tensor's principal value of largest size. A coupling is the size of eQVzz/h, for the isotope's tabulated quadrupole moment Q (Stone, IAEA, INDC(NDS)-0833, 2021). A site's number counts its element's sites in the structure's order.", "Spin–orbit coupling is left out, which can move the gradients at and beside Yb. In our tests it moved some heavy elements' by next to nothing, and Bi's in Bi₂Se₃ by over half.", "The gradients are those of the magnetic state, whose order, uneven filling of the orbitals or slight distortion can give a site a gradient or an asymmetry that the structure's symmetry forbids. Where it makes a site's atoms differ, the largest is given. An NQR line leaves out the hyperfine field of that order, which would split it.", "The remaining notes are on the crystal's structure and ground state.", "r²SCAN binds trivalent Yb too weakly, by about 0.6 eV for each Yb atom beyond its usual error, and divalent YbCl₂ by 0.4, in our tests against measurement. It also puts Yb's filled 4f levels too high, which narrows the gap of a compound of divalent Yb or closes it.", "Beside the open 4f shell of trivalent Ce, Eu or Yb, the gap in r²SCAN usually opens at the 4f levels, and was 4 to 8 times too narrow in our tests on five oxides.", "With spin–orbit coupling a gap in r²SCAN is usually too narrow, so it needn't be nearer the real one than the gap without.", "r²SCAN can choose the wrong magnetic order, or give one to a crystal that really has none."], "caution": "The crystal's structure or ground state is in some doubt; see the notes after the results.", "structure": {"cell": {"a": 6.909, "b": 11.42, "c": 4.286}, "sites": [["Na", "2a", 0, 0, 0], ["Yb", "4e", 0, 0.3099, 0.1109], ["F", "2b", 0, 0.5, 0.1041], ["F", "4e", 0, 0.3031, 0.6103], ["F", "8f", 0.1879, 0.1487, 0.1054]], "relaxed_in": "r²SCAN", "starting_structure": "a guess, made by putting other elements into another crystal's structure, and relaxing or resizing it with learned potentials"}, "values": {"sites": {"Na": {"Vzz_1e21_V_per_m2": 2.7, "asymmetry": 0.53, "Vzz_axis": "along c", "isotope": "23Na", "quadrupole_coupling_size_MHz": 6.78, "highest_NQR_line_MHz": 3.54}, "Yb": {"Vzz_1e21_V_per_m2": null}, "F1": {"Vzz_1e21_V_per_m2": 5.08, "asymmetry": 0.57}, "F2": {"Vzz_1e21_V_per_m2": 4.8, "asymmetry": 0.03}, "F3": {"Vzz_1e21_V_per_m2": 2.36, "asymmetry": 0.36}}}, "ground_state": {"method": "r²SCAN", "program": "dft", "energy_above_hull_meV_per_atom": 57, "magnetic_order": "antiferromagnetic", "kind_of_order_is_decided_in_this_method": false}, "notes_on_the_results": {"notes": ["In 10²¹ V/m², Vzz comes out as +2.21 (asymmetry 0.69) at Yb. That isn't given as a value, since the f shell may be partly filled, and this calculation can't be relied on for which of its orbitals are filled.", "The remaining notes are on the crystal's structure and ground state.", "The magnetic order is undecided, since the states that were compared may fill their orbitals differently."]}, "run_times": {"this_property": ["r²SCAN single point with electric field gradients (20 atoms, 162 k-points, spin-polarised): 1.8 min on 16 vCPUs (AMD EPYC)."]}}